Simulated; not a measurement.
{"series": "On bare α-Al₂O₃(0001), one Al atom takes 1 of an anionic ligand", "what_changes": "the ligand", "about": "These values are gathered from the members' own records, and the series may have further members that aren't given here. A pair of members is compared in the methods that have both. The methods disagree on it if two put it in opposite orders, each by more than any stated margin, and it's otherwise too close to tell if one is within that margin. Signs are counted likewise. A percentage is null where the mean size is within the margin. Agreement between methods doesn't show that they're right.", "quantities": [{"quantity": "the energy to take up the last ligand from its acid, in eV", "methods_and_checks": ["A model of a step in thermal atomic layer etching. Materials and reagents are varied systematically, so this pair needn't be a known or workable etch. Each value is the energy of its equation's right side less the left, so a large positive one is a very unfavourable step. What isn't in square brackets is a gas. Each gas is the one written molecule, though some would condense or form dimers, as those of Al and Ga do strongly. Plane-wave PAW DFT, with no zero-point terms. Learned potentials proposed the structures, r²SCAN+rVV10 converged them, and any other method is a single point on those. RPBE has no dispersion term, so can put a state that dispersion binds, as it does a large adsorbed molecule, far too high. This sort missed our check against whether acetylacetone etches oxide powders continuously, a little or not at all, which tests only an order. Over 9 cases, the energy of an atom's whole removal from one flat face in r²SCAN+rVV10 put 7 of 20 like pairs (35%) in the measured order, where the mark was 75% and chance gives 50%. So these energies alone don't tell which oxides an acid etches. No other acid was tested. Split afterwards, 4 of 6 pairs of one valence were right, but only 3 of the other 14. The likely reason is that these energies lack the entropy of the gas that is used up, and so favour a metal that takes more ligands. With two or more ligands on the atom, one search alone can miss a far lower form. "], "members": [{"member": "CF₃COO", "note": "[surface] + CF₃COOH → [Al with 1 CF₃COO, 1 H].", "r²SCAN+rVV10": -2.65, "HSE06-D3(BJ)": -2.5, "rev-vdW-DF2": -2.33, "RPBE": -1.42, "ωB97M-V": -2.53}, {"member": "CH₃COO", "note": "[surface] + CH₃COOH → [Al with 1 CH₃COO, 1 H].", "r²SCAN+rVV10": -2.59, "HSE06-D3(BJ)": -2.49, "rev-vdW-DF2": -2.34, "RPBE": -1.8, "ωB97M-V": -2.49}, {"member": "HCOO", "note": "[surface] + HCOOH → [Al with 1 HCOO, 1 H].", "r²SCAN+rVV10": -2.55, "HSE06-D3(BJ)": -2.46, "rev-vdW-DF2": -2.3, "RPBE": -1.81, "ωB97M-V": -2.47}, {"member": "Me₂amd", "note": "[surface] + H(Me₂amd) → [Al with 1 Me₂amd, 1 H]. Me₂amd is N,N'-dimethylacetamidinate. By a learned potential, the surface with 1 Me₂amd on its Al atom and 1 H on its O atoms is metastable by about 0.2 eV.", "r²SCAN+rVV10": -2.51, "HSE06-D3(BJ)": -2.55, "rev-vdW-DF2": -2.29, "RPBE": -1.49, "ωB97M-V": -2.44}, {"member": "OCH₃", "note": "[surface] + CH₃OH → [Al with 1 OCH₃, 1 H].", "r²SCAN+rVV10": -1.79, "HSE06-D3(BJ)": -1.76, "rev-vdW-DF2": -1.66, "RPBE": -1.28, "ωB97M-V": -1.75}, {"member": "OiPr", "note": "[surface] + iPrOH → [Al with 1 OiPr, 1 H]. OiPr is isopropoxide.", "r²SCAN+rVV10": -1.89, "HSE06-D3(BJ)": -1.91, "rev-vdW-DF2": -1.73, "RPBE": -1.21, "ωB97M-V": -1.87}, {"member": "SCH₃", "note": "[surface] + CH₃SH → [Al with 1 SCH₃, 1 H].", "r²SCAN+rVV10": -1.55, "HSE06-D3(BJ)": -1.66, "rev-vdW-DF2": -1.42, "RPBE": -0.99, "ωB97M-V": -1.52}, {"member": "acac", "note": "[surface] + Hacac → [Al with 1 acac, 1 H]. acac is acetylacetonate.", "r²SCAN+rVV10": -3.4, "HSE06-D3(BJ)": -3.41, "rev-vdW-DF2": -3.04, "RPBE": -1.83, "ωB97M-V": -3.42}, {"member": "acnac", "note": "[surface] + Hacnac → [Al with 1 acnac, 1 H]. acnac is 4-iminopent-2-en-2-olate.", "r²SCAN+rVV10": -3.15, "HSE06-D3(BJ)": -3.21, "rev-vdW-DF2": -2.78, "RPBE": -1.54, "ωB97M-V": -3.14}, {"member": "dmae", "note": "[surface] + Hdmae → [Al with 1 dmae, 1 H]. dmae is 2-dimethylaminoethoxide.", "r²SCAN+rVV10": -3.55, "HSE06-D3(BJ)": -3.57, "rev-vdW-DF2": -3.24, "RPBE": -2.07, "ωB97M-V": -3.57}, {"member": "hfac", "note": "[surface] + Hhfac → [Al with 1 hfac, 1 H]. hfac is hexafluoroacetylacetonate. By a learned potential, the surface with 1 hfac on its Al atom and 1 H on its O atoms is metastable by about 0.2 eV.", "r²SCAN+rVV10": -3.11, "HSE06-D3(BJ)": -3.02, "rev-vdW-DF2": -2.71, "RPBE": -1.6, "ωB97M-V": -3.04}], "agreement": {"margin": 0.03, "all methods but RPBE": {"on_each_member's_sign": {"agree": 11, "disagree": 0}, "on_each_pair's_order": {"agree": 49, "disagree": 3, "too_close_to_tell": 3}}, "all methods": {"on_each_member's_sign": {"agree": 11, "disagree": 0}, "on_each_pair's_order": {"agree": 41, "disagree": 11, "too_close_to_tell": 3}}, "HSE06-D3(BJ) against r²SCAN+rVV10": {"on_each_member's_sign": {"agree": 11, "disagree": 0}, "on_each_pair's_order": {"agree": 50, "disagree": 3, "too_close_to_tell": 2}, "mean_difference": 0.0182, "mean_absolute_difference_as_percent_of_the_mean_size": 2.5, "mean_absolute_difference_in_changes_between_members_as_percent_of_their_mean_size": 12.1}, "rev-vdW-DF2 against r²SCAN+rVV10": {"on_each_member's_sign": {"agree": 11, "disagree": 0}, "on_each_pair's_order": {"agree": 52, "disagree": 0, "too_close_to_tell": 3}, "mean_difference": 0.264, "mean_absolute_difference_as_percent_of_the_mean_size": 10.1, "mean_absolute_difference_in_changes_between_members_as_percent_of_their_mean_size": 14.7}, "ωB97M-V against r²SCAN+rVV10": {"on_each_member's_sign": {"agree": 11, "disagree": 0}, "on_each_pair's_order": {"agree": 53, "disagree": 0, "too_close_to_tell": 2}, "mean_difference": 0.0455, "mean_absolute_difference_as_percent_of_the_mean_size": 2.0, "mean_absolute_difference_in_changes_between_members_as_percent_of_their_mean_size": 7.1}, "RPBE against r²SCAN+rVV10": {"on_each_member's_sign": {"agree": 11, "disagree": 0}, "on_each_pair's_order": {"agree": 43, "disagree": 9, "too_close_to_tell": 3}, "mean_difference": 1.06, "mean_absolute_difference_as_percent_of_the_mean_size": 40.7, "mean_absolute_difference_in_changes_between_members_as_percent_of_their_mean_size": 64.8}}}]}